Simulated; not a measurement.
{"series": "The step along [011] on Al-ended RuAl(100)", "what_changes": "the terraces' width", "about": "These values are gathered from the members' own records, and the series may have further members that aren't given here. A pair of members is compared in the methods that have both. The methods disagree on it if two put it in opposite orders, each by more than any stated margin, and it's otherwise too close to tell if one is within that margin. Signs are counted likewise. A percentage is null where the mean size is within the margin. Agreement between methods doesn't show that they're right.", "quantities": [{"quantity": "the step's energy, in meV/Å, with its lowest ending and the chemical potentials midway", "methods_and_checks": ["Single points in VASP on PBEsol's structures, each stretched to the method's own bulk lattice, at 0 K and with no reconstruction. The slabs are about 18 Å thick, with 0.3 eV of smearing. The method missed our check against 13 measured step energies: r²SCAN+rVV10 was within 20% on Cu, Ag, Pt and Pb, but far off on TiN(111) and Nb(110). Its dipoles were 28% and 76% under two measured ones."], "members": [{"member": "4.2 Å, on (2 -1 1)", "r²SCAN+rVV10": 357.9, "PBEsol": 321.7, "RPBE": 279.1, "LDA": 323.8}, {"member": "6.3 Å, on (3 -1 1)", "r²SCAN+rVV10": 358.5, "PBEsol": 322.6, "RPBE": 280.1, "LDA": 324.1}, {"member": "10.5 Å, on (5 -1 1)", "r²SCAN+rVV10": 346.8, "PBEsol": 311.9, "RPBE": 270.6, "LDA": 312.6}, {"member": "12.6 Å, on (6 -1 1)", "r²SCAN+rVV10": 343.6, "PBEsol": 307.6, "RPBE": 267.4, "LDA": 308.1}], "agreement": {"margin": 3.0, "all methods": {"on_each_member's_sign": {"agree": 4, "disagree": 0}, "on_each_pair's_order": {"agree": 5, "disagree": 0, "too_close_to_tell": 1}}, "PBEsol against r²SCAN+rVV10": {"on_each_member's_sign": {"agree": 4, "disagree": 0}, "on_each_pair's_order": {"agree": 5, "disagree": 0, "too_close_to_tell": 1}, "mean_difference": -35.8, "mean_absolute_difference_as_percent_of_the_mean_size": 10.2, "mean_absolute_difference_in_changes_between_members_as_percent_of_their_mean_size": 7.2}, "RPBE against r²SCAN+rVV10": {"on_each_member's_sign": {"agree": 4, "disagree": 0}, "on_each_pair's_order": {"agree": 5, "disagree": 0, "too_close_to_tell": 1}, "mean_difference": -77.4, "mean_absolute_difference_as_percent_of_the_mean_size": 22.0, "mean_absolute_difference_in_changes_between_members_as_percent_of_their_mean_size": 17.9}, "LDA against r²SCAN+rVV10": {"on_each_member's_sign": {"agree": 4, "disagree": 0}, "on_each_pair's_order": {"agree": 5, "disagree": 0, "too_close_to_tell": 1}, "mean_difference": -34.5, "mean_absolute_difference_as_percent_of_the_mean_size": 9.8, "mean_absolute_difference_in_changes_between_members_as_percent_of_their_mean_size": 7.9}}}, {"quantity": "the step's dipole, in debye for each period, with its lowest ending and the chemical potentials midway", "methods_and_checks": ["Single points in VASP on PBEsol's structures, each stretched to the method's own bulk lattice, at 0 K and with no reconstruction. The slabs are about 18 Å thick, with 0.3 eV of smearing. The method missed our check against 13 measured step energies: r²SCAN+rVV10 was within 20% on Cu, Ag, Pt and Pb, but far off on TiN(111) and Nb(110). Its dipoles were 28% and 76% under two measured ones."], "members": [{"member": "4.2 Å, on (2 -1 1)", "r²SCAN+rVV10": -0.673, "PBEsol": -0.618, "RPBE": -0.632, "LDA": -0.615}, {"member": "6.3 Å, on (3 -1 1)", "r²SCAN+rVV10": -0.743, "PBEsol": -0.679, "RPBE": -0.697, "LDA": -0.675}, {"member": "10.5 Å, on (5 -1 1)", "r²SCAN+rVV10": -0.777, "PBEsol": -0.71, "RPBE": -0.735, "LDA": -0.705}, {"member": "12.6 Å, on (6 -1 1)", "r²SCAN+rVV10": -0.783, "PBEsol": -0.717, "RPBE": -0.742, "LDA": -0.712}], "agreement": {"margin": 0.02, "all methods": {"on_each_member's_sign": {"agree": 4, "disagree": 0}, "on_each_pair's_order": {"agree": 5, "disagree": 0, "too_close_to_tell": 1}}, "PBEsol against r²SCAN+rVV10": {"on_each_member's_sign": {"agree": 4, "disagree": 0}, "on_each_pair's_order": {"agree": 5, "disagree": 0, "too_close_to_tell": 1}, "mean_difference": 0.063, "mean_absolute_difference_as_percent_of_the_mean_size": 8.5, "mean_absolute_difference_in_changes_between_members_as_percent_of_their_mean_size": 10.4}, "RPBE against r²SCAN+rVV10": {"on_each_member's_sign": {"agree": 4, "disagree": 0}, "on_each_pair's_order": {"agree": 5, "disagree": 0, "too_close_to_tell": 1}, "mean_difference": 0.0425, "mean_absolute_difference_as_percent_of_the_mean_size": 5.7, "mean_absolute_difference_in_changes_between_members_as_percent_of_their_mean_size": 4.4}, "LDA against r²SCAN+rVV10": {"on_each_member's_sign": {"agree": 4, "disagree": 0}, "on_each_pair's_order": {"agree": 5, "disagree": 0, "too_close_to_tell": 1}, "mean_difference": 0.0673, "mean_absolute_difference_as_percent_of_the_mean_size": 9.0, "mean_absolute_difference_in_changes_between_members_as_percent_of_their_mean_size": 12.4}}}]}